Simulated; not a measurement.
{"formula": "Sc2TiNiIr2Al3", "space_group": "Amm2", "property": "Mössbauer parameters", "of": {"nucleus": "193Ir"}, "method": {"name": "r²SCAN", "program": "dft", "known_error": "These runs use's own PAW data, which differ from the ground state's."}, "notes": ["Spin–orbit coupling is left out, which can move the gradients at and beside Ir. In our tests it moved some heavy elements' by next to nothing, and Bi's in Bi₂Se₃ by over half."], "structure": {"cell": {"a": 3.185, "b": 12.319, "c": 7.255}, "sites": [["Sc", "4d", 0, 0.2009, 0], ["Ti", "2a", 0, 0, 0.4089], ["Ni", "2a", 0, 0, 0.8008], ["Ir", "4e", 0.5, 0.1569, 0.3065], ["Al", "2b", 0.5, 0, 0.0584], ["Al", "4e", 0.5, 0.1261, 0.6715]], "relaxed_in": "r²SCAN", "starting_structure": "a calculated one from the Open Quantum Materials Database"}, "values": {"sites": {"Ir": {"isomer_shift_mm_per_s": 1.59, "quadrupole_splitting_mm_per_s": 3.95, "Vzz_1e21_V_per_m2": 23.4, "asymmetry": 0.77, "Vzz_axis": "along a"}}}, "ground_state": {"method": "r²SCAN", "program": "dft", "energy_above_hull_meV_per_atom": 89, "magnetic_order": "none"}, "notes_on_the_results": {"notes": ["The parameters are for atoms at rest. Velocities are for the γ ray of 73 keV. The splitting has the sign of eQVzz, for the ground level's tabulated quadrupole moment Q of +751 mb (Stone, IAEA, INDC(NDS)-0833, 2021).", "By Löwdin's projections in the DFT code, Ir's d orbitals hold 8.08 electrons, and dxy + dx²−y² − (dxz + dyz)/2 − dz² is +0.07, with z along the axis of Vzz. These counts move charge from anions to cations, so they compare only between sites with like neighbours, and to about 0.03 electron. A positive imbalance makes Vzz more positive, but uneven p orbitals, which aren't counted, often outweigh it.", "The isomer shift is against Ir metal, from the density at the nucleus by a straight line that is fitted to the measured shifts of 7 sites. So few sites make the known error itself unsure, and five of them are complex ions, which we calculated in salts of our own choice."]}, "run_times": {"this_property": ["r²SCAN single point with electric field gradients (9 atoms, 2,880 k-points): 6.1 min on 4 vCPUs (Intel Xeon).", "r²SCAN single point with electric field gradients on a coarser k-mesh as a check (9 atoms, 1,344 k-points): 2.7 min on 4 vCPUs (Intel Xeon).", "r²SCAN single point (9 atoms, 600 k-points): 47 s on 4 vCPUs (AMD EPYC).", "Together these used 38 vCPU-minutes."]}}